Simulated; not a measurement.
{"formula": "Ba3Pt2O9", "space_group": "R-3c", "property": "orbital make-up of the electronic states", "method": {"name": "r²SCAN, with Löwdin's projections of the states", "program": "our DFT code", "known_error": "In our tests on 61 crystals, our DFT code and VASP agreed within 0.05 eV on a centre and 1 point on a share nine times in ten, but another choice of orbitals often changes a share by 10 to 60% of itself, and typically moves a centre by 0.1 eV, or by 0.3 for an early metal's d and 0.7 for a metal's p."}, "notes": ["Our DFT code projects the states on free atoms' orbitals, made orthogonal by Löwdin's method, and our own script averages over energy, so counts and shares are approximate.", "A shell's centre is the mean energy of the middle 80% of its filled states, over all its element's atoms, and its marks are the means around their 10% and 90% points. Its count includes its share of the bonds, so a formally empty shell has one too.", "What a shell has below the lowest energy that is counted, as in the 2s bands of N, O and F, is left out, so its count can be short.", "Energies are from the Fermi level, and states are counted down to −12 eV, or −17 for Ba 5p. A shell may have gaps between its marks, so its centre is a mean and needn't be a level. Weight in a distant band can pull a mark far out, and the centre too.", "Densities of states are of both spins, and are converged to about 5%, except beside narrow peaks and in dips. Those at the Fermi level are averaged over about 0.1 eV, so beside a steep edge they take in its tail.", "The rest of the states lies in shells that aren't named, such as most elements' outer s, or in no orbital, as between the atoms. Most metals' empty p shells aren't projected on, so their neighbours' counts and shares take in part of that weight.", "The empty d shell of Ba is projected on for the shares, and not for the counts.", "The d shell of Ba is wide enough to take in part of the neighbours' states, so its weight at the Fermi level can be too high.", "These states are calculated without spin–orbit coupling, which would split Ba 5p and Pt 5d.", "The remaining notes are on the crystal's structure and ground state.", "Without a U, r²SCAN can turn an insulating oxide or halide with moments into a metal.", "The magnetic orders were compared without spin–orbit coupling, which is strong on Pt, and can change which is lowest.", "r²SCAN can give a metal moments that are too large, or that the real one lacks, and can choose the wrong order."], "caution": "The crystal's structure or ground state is in some doubt; see the notes after the results.", "values": {"filled_shells": {"Ba 5p": {"electrons_per_atom": 5.9, "centre_eV": -11.22, "lower_mark_eV": -11.5, "upper_mark_eV": -10.1}, "Pt 5d": {"electrons_per_atom": 7.2, "centre_eV": -5.2, "lower_mark_eV": -6.9, "upper_mark_eV": -0.7}, "O 2p": {"electrons_per_atom": 4.9, "centre_eV": -2.9, "lower_mark_eV": -6.3, "upper_mark_eV": -0.8}}, "states_at_the_fermi_level_per_eV_per_atom": 0.29, "mean_states_per_eV_per_atom_in_ranges_from_the_fermi_level": {"−1.5 to 0 eV": 0.63, "−0.3 to 0 eV": 0.46, "0 to 0.3 eV": 0.24, "0 to 1.5 eV": 0.19}, "shares_at_the_fermi_level_percent": {"O 2p": 63, "Pt 5d": 31, "Ba 5d": 3, "the rest": 3}, "states_at_the_fermi_level_per_eV_per_atom_of_its_element": {"Ba 5d": 0.048, "Pt 5d": 0.63, "O 2p": 0.29}}, "structure": {"cell": {"a": 10.061, "c": 13.856}, "sites": [["Ba", "18e", 0.3379, 0, 0.25], ["Pt", "12c", 0, 0, 0.1506], ["O", "18e", 0.8494, 0, 0.25], ["O", "36f", 0.0019, 0.1648, 0.4173]], "relaxed_in": "r²SCAN", "starting_structure": "a calculated one from the Alexandria database"}, "ground_state": {"method": "r²SCAN", "program": "our DFT code", "energy_above_hull_meV_per_atom": 68, "magnetic_order": "ferromagnetic"}, "notes_on_the_results": {"notes": ["Within 1.5 eV of the Fermi level the density of states, per eV and atom and averaged over about 0.1 eV, is highest (1.15) at −1.05 eV. It stays above half of that from −1.33 to −0.83 eV. Within 1.5 eV of the Fermi level it is lowest (0.000) at the upper end of that range.", "The remaining notes are on the crystal's structure and ground state.", "Spin–orbit coupling takes the ground state's density of states at the Fermi level from 0.29 to 0.46 per eV per atom.", "By the formula's charges, its Pt has four 5d electrons, and in an octahedron spin–orbit coupling usually leaves such an ion with no moment (J = 0). So the real crystal may well have no moments on Pt, and no order of them. In our tests K₂OsBr₆ and Ba₂YIrO₆ kept their moments even with the coupling, though both are really non-magnetic (Warzanowski et al., doi:10.1103/PhysRevB.108.125120, 2023; and Hammerath et al., arXiv:1707.06027, 2017)."]}, "run_times": {"this_property": ["Our DFT code, r²SCAN single point with density of states, 2 runs (28 atoms, 5×5×5 k-mesh, 9×9×9 k-mesh for the density of states, spin-polarised): 97 s to 1.9 min each on 16 vCPUs (AMD EPYC).", "Of these, the runs added for the analysis of the shells (methods run: r²SCAN) used 30 vCPU-minutes.", "Of these, the runs added for the analysis of the Fermi level (methods run: r²SCAN) used 26 vCPU-minutes.", "A calculation may also rest on runs that weren't added for it."]}}